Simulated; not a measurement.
{"formula": "K3P11", "space_group": "Pbcn", "property": "orbital make-up of the electronic states", "method": {"name": "r²SCAN+rVV10, with Löwdin's projections of the states", "program": "our DFT code", "known_error": "In our tests on 61 crystals, our DFT code and VASP agreed within 0.05 eV on a centre and 1 point on a share nine times in ten, but another choice of orbitals often changes a share by 10 to 60% of itself, and typically moves a centre by 0.1 eV, or by 0.3 for an early metal's d and 0.7 for a metal's p."}, "notes": ["Our DFT code projects the states on free atoms' orbitals, made orthogonal by Löwdin's method, and our own script averages over energy, so counts and shares are approximate.", "A shell's centre is the mean energy of the middle 80% of its filled states, over all its element's atoms, and its marks are the means around their 10% and 90% points. Its count includes its share of the bonds, so a formally empty shell has one too.", "Energies are from the valence-band top, and states are counted down to −17 eV. A shell may have gaps between its marks, so its centre is a mean and needn't be a level. Weight in a distant band can pull a mark far out, and the centre too.", "The shares of the highest filled and the lowest empty state are means over any states that are degenerate with them. Those within 0.3 eV can differ, since a flatter band nearby can outweigh that state.", "The rest of the states lies in shells that aren't named, such as most elements' outer s, or in no orbital, as between the atoms. Most metals' empty p shells aren't projected on, so their neighbours' counts and shares take in part of that weight.", "The remaining notes are on the crystal's structure and ground state.", "The gap in r²SCAN+rVV10 is typically 20 to 30% too narrow, by our tests."], "values": {"filled_shells": {"K 3p": {"electrons_per_atom": 6.0, "centre_eV": -13.64, "lower_mark_eV": -13.7, "upper_mark_eV": -13.5}, "P 3p": {"electrons_per_atom": 3.5, "centre_eV": -3.18, "lower_mark_eV": -9.2, "upper_mark_eV": -0.4}}, "shares_within_0.3_eV_of_the_valence_band_top_percent": {"P 3p": 93, "the rest": 7}, "shares_within_0.3_eV_of_the_conduction_band_bottom_percent": {"P 3p": 74, "the rest": 26}, "shares_of_the_highest_filled_state_percent": {"P 3p": 94, "the rest": 6}, "shares_of_the_lowest_empty_state_percent": {"P 3p": 72, "the rest": 28}}, "structure": {"cell": {"a": 10.408, "b": 13.93, "c": 10.249}, "sites": [["K", "4c", 0, 0.2047, 0.25], ["K", "8d", 0.2298, 0.4877, 0.0791], ["P", "4c", 0, 0.9705, 0.25], ["P", "8d", 0.0174, 0.3491, 0.5004], ["P", "8d", 0.0802, 0.1326, 0.8865], ["P", "8d", 0.0822, 0.3783, 0.8187], ["P", "8d", 0.0965, 0.2132, 0.5627], ["P", "8d", 0.1825, 0.2409, 0.7606]], "relaxed_in": "r²SCAN+rVV10", "starting_structure": "a calculated one from the Materials Project"}, "ground_state": {"method": "r²SCAN+rVV10", "program": "our DFT code", "energy_above_hull_meV_per_atom": 0, "magnetic_order": "none"}, "notes_on_the_results": {"notes": ["The highest energy at which K 3p holds most of the states is −13.53 eV, and the next band begins 0.45 eV above that."]}, "run_times": {"this_property": ["Our DFT code, r²SCAN+rVV10 single point with density of states (56 atoms, 3×3×3 k-mesh, 144-point k-mesh for the density of states): 4.2 min on 16 vCPUs (AMD EPYC)."]}}